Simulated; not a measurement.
{"formula": "LaY7O12", "space_group": "C2/c", "property": "point defect", "of": {"defect": "Y on La's site"}, "method": {"name": "HSE06 supercell at one k-point, with the atoms held where r²SCAN left them after a search in PBEsol, and corrected for its size", "program": "VASP 6.6.1, with our DFT code for the band gap and the permittivities, and pydefect 0.10.1 for the correction", "known_error": "This sort of defect wasn't checked systematically, but donors' levels deeper than 0.1 eV were 0.3 eV from measured ones on average, and anion vacancies' 0.5 eV."}, "notes": ["Charges from +2 to −2 were calculated, in a supercell of 80 atoms whose images lie 10.7 Å apart. There, at one mean-value k-point, away from Γ, VASP relaxed 15 defect structures with PBEsol, and then, with r²SCAN, the best at each charge that the defect held. A relaxation stops, often at its first step in the second functional, once it is predicted to gain under 4 meV more in the first or 8 meV in the second, and that gain is counted. One that runs out of steps may have up to 50 meV left. The size correction (after Kumagai and Oba) uses a static permittivity of 13.7 to 13.8 by axis.", "An electron that might trap itself beside it wasn't sought.", "The remaining notes are on the crystal's structure and ground state.", "The gap in r²SCAN is typically 20 to 30% too narrow, by our tests."], "caution": "Some of these results are doubtful; see the notes after them.", "structure": {"cell": {"a": 15.083, "b": 10.706, "c": 10.697, "beta": 134.75}, "sites": [["La", "4a", 0, 0, 0], ["Y", "4b", 0, 0.5, 0], ["Y", "4e", 0, 0.2235, 0.25], ["Y", "4e", 0, 0.7151, 0.25], ["Y", "8f", 0.2194, 0.2513, 0.721], ["Y", "8f", 0.2463, 0.4982, 0.5269], ["O", "8f", 0.0967, 0.3718, 0.4577], ["O", "8f", 0.1067, 0.1333, 0.7555], ["O", "8f", 0.1278, 0.3584, 0.0296], ["O", "8f", 0.1333, 0.1453, 0.2381], ["O", "8f", 0.1407, 0.404, 0.7699], ["O", "8f", 0.1463, 0.107, 0.5146]], "relaxed_in": "r²SCAN", "starting_structure": "an ordered model of a disordered alloy, made by putting other elements into a structure from the Materials Project or the Crystallography Open Database and relaxing it with the learned potential PET-OMat"}, "values": {"stable_charges": null, "transition_levels": null}, "ground_state": {"method": "r²SCAN", "program": "our DFT code", "energy_above_hull_meV_per_atom": 13, "magnetic_order": "none"}, "notes_on_the_results": {"notes": ["VASP then ran HSE06 on four of the defect's structures and on the perfect cell, with the atoms held. Those are the states that were stable in r²SCAN or might become so, and the hybrid hasn't tested any other charge. The valence-band top is the perfect cell's highest level, moved by r²SCAN's step from its k-point to the true top, and the gap of 5.6 eV is HSE06's by our DFT code.", "Its levels in HSE06 aren't settled, since the study in r²SCAN, with self-interaction taken out, traps a hole on it, and the hybrid binds it less than that study does, and by under 0.6 eV if at all, on a structure from that study.", "Counting from the valence-band top, the study from r²SCAN's energies, in the same gap, has (+1/0) at 0.48 eV; (0/−1) at 5.12 eV. That study's energy at a charge of +1 isn't plain r²SCAN's, whose self-interaction tends to spread a carrier. The trapped hole's energy is taken from its orbital, as calculated in the same structure without that carrier. Not all of that study's levels are settled.", "These further numbers aren't settled. By HSE06's own states, at +1, 0, −1 and −2, (+1/0) lies 0.13 eV above the valence-band top, and (0/−1) lies 0.39 eV below the conduction-band bottom."]}, "run_times": {"this_property": ["Our DFT code, r²SCAN single point (40 atoms, 24 k-points): 9 s on 16 vCPUs (AMD EPYC).", "Our DFT code, HSE06 single point with band energies (40 atoms, 2×2×2 k-mesh, bands at 3 k-points): 4.6 min on 16 vCPUs (AMD EPYC).", "Our DFT code, r²SCAN single point with band energies (40 atoms, 32 k-points, bands at 4 k-points): 17 s on 16 vCPUs (AMD EPYC).", "Our DFT code, r²SCAN DFPT Γ-point phonons, permittivity and Born charges with their ground state (40 atoms, 24 k-points, further k-points of its own for the field's response): 3.0 min on 16 vCPUs (AMD EPYC).", "pydefect, finite-size charge corrections, 24 runs: 2 to 6 s each on 4 vCPUs (AMD EPYC), summing to 69 s.", "Its runs, timed or not, include those on the perfect crystal, and the semilocal search for the defect's structures."]}}